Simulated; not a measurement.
{"formula": "Mg2CrNb2O8", "space_group": "C2/c", "property": "relaxed structure and formation energy", "method": {"name": "r²SCAN+U (U = 1 eV on Cr)", "program": "dft", "known_error": "On oxides and halides with a U in our tests, it missed measured formation enthalpies by 0.03 eV per atom and volumes by 1% on average. Its competing phases and elements may have used one too. Put on one zero, their energies agreed within 0.13 meV per atom in nine of ten, but about one magnetic run in fifty ended in another state."}, "notes": ["A learned potential took the relaxation's first steps, and DFT finished it. No distortion of lower symmetry was looked for, except any that an order of spins or orbitals brings, so the crystal may be unstable against one.", "The hull is built from a list of measured and predicted phases of these elements, in the same method. Most of those were relaxed by a learned potential and then loosely by DFT, which in a few left the potential's cell as it was.", "The energies of the metals with a U, and of O₂, F₂ and Cl₂, each have a shift that is fitted to measured formation enthalpies.", "A label such as O1 counts that element's sites, in the structure's order.", "The formation energy is relative to hcp Mg, Cr's fitted energy, bcc Nb and O₂'s fitted energy.", "In our tests on oxides, the gap in r²SCAN with a U missed measured ones by 0.5 eV on average, and was about as often too wide as too narrow.", "r²SCAN+U can choose the wrong magnetic order, or give one to a crystal that really has none."], "caution": "Some of these results are doubtful; see the notes after them.", "structure": {"cell": {"a": 19.036, "b": 5.975, "c": 5.13, "beta": 90.6}, "sites": [["Mg", "8f", 0.2291, 0.1407, 0.2468], ["Cr", "4e", 0, 0.1491, 0.25], ["Nb", "8f", 0.1167, 0.3349, 0.7414], ["O", "8f", 0.0583, 0.1323, 0.5774], ["O", "8f", 0.0719, 0.3882, 0.0745], ["O", "8f", 0.1878, 0.3969, 0.4528], ["O", "8f", 0.1909, 0.1451, 0.8816]], "relaxed_in": "r²SCAN+U (U = 1 eV on Cr)", "before_relaxation": {"source": "a calculated one from the Materials Project", "space_group": "Cc", "cell": {"a": 19.376, "b": 6.077, "c": 5.219, "beta": 91.03}, "sites": [["Mg", "4a", 0, 0.1434, 0], ["Mg", "4a", 0.0442, 0.3566, 0.5059], ["Cr", "4a", 0.2716, 0.3467, 0.5084], ["Nb", "4a", 0.1541, 0.1629, 0.0117], ["Nb", "4a", 0.3898, 0.1678, 0.9913], ["O", "4a", 0.0803, 0.3554, 0.8742], ["O", "4a", 0.0844, 0.1023, 0.3], ["O", "4a", 0.1993, 0.1149, 0.6802], ["O", "4a", 0.2128, 0.3572, 0.1797], ["O", "4a", 0.3296, 0.3734, 0.8412], ["O", "4a", 0.3465, 0.1075, 0.3213], ["O", "4a", 0.4606, 0.1075, 0.7083], ["O", "4a", 0.4644, 0.3541, 0.1327]]}}, "values": {"formation_energy_eV_per_atom": -2.869, "energy_above_hull_meV_per_atom": 61, "band_gap_eV": 0.75, "gap_is_direct": false, "least_direct_gap_eV": 0.77, "density_g_per_cm3": 4.72, "volume_Å3_per_atom": 11.22, "magnetic_order": "antiferromagnetic", "kind_of_order_is_decided_in_this_method": true, "net_moment_μB_per_formula_unit": 0.0, "dimensions_of_bonding": 3, "is_polar": false, "nearest_neighbours_Å": {"Nb–O": 1.84, "Mg–O": 1.98, "Cr–O": 2.01}, "neighbours": {"Mg": "6 O at 1.98 to 2.39 Å [MgO₆ octahedron, uneven bonds, angles 76 to 110°]", "Cr": "6 O (2 at 2.01, 2 at 2.18 and 2 at 2.21 Å) [CrO₆ octahedron, angles 81 to 98°]", "Nb": "6 O (5 at 1.84 to 2.05 and 1 at 2.35 Å) [NbO₆ octahedron, uneven bonds, angles 75 to 104°]", "O1": "1 Nb at 1.84 Å and 2 Cr at 2.01 and 2.21 Å", "O2": "2 Nb at 1.94 and 2.05 Å and 1 Cr at 2.18 Å", "O3": "3 Mg (1 at 2.02, 1 at 2.21 and 1 at 2.39 Å) and 2 Nb at 2.05 and 2.35 Å", "O4": "1 Nb at 1.94 Å and 3 Mg (1 at 1.98, 1 at 2.00 and 1 at 2.10 Å)"}, "shortest_distances_of_other_pairs_Å": {"Mg–Nb": 2.94, "Mg–Mg": 2.97, "Cr–Cr": 3.12, "Nb–Nb": 3.24, "Cr–Nb": 3.52}, "lowest_mixture_of_other_formulas": [{"formula": "MgNb2O6", "space_group": "Pbcn", "share_of_atoms": 0.404, "formation_energy_eV_per_atom": -3.091, "structure_is_from": "the Materials Project"}, {"formula": "MgCr2O4", "space_group": "Fd-3m", "share_of_atoms": 0.269, "formation_energy_eV_per_atom": -2.621, "structure_is_from": "the Materials Project"}, {"formula": "Mg4Nb2O9", "space_group": "P-3c1", "share_of_atoms": 0.192, "formation_energy_eV_per_atom": -3.09, "structure_is_from": "the Materials Project"}, {"formula": "MgNb2O4", "space_group": "Pnnm", "share_of_atoms": 0.135, "formation_energy_eV_per_atom": -2.836, "structure_is_from": "our own calculations"}], "energy_above_that_mixture_meV_per_atom": 61}, "notes_on_the_results": {"notes": ["The crystal's relaxation began in space group Cc with 26 atoms in the primitive cell, and ended within 0.03 Å of the higher symmetry of space group C2/c.", "Through its 6 O, Mg shares a face with 1 Nb, edges with 6 Mg, and corners with 6 Nb. Through its 6 O, Cr shares edges with 2 Cr, and corners with 8 Nb. Through its 6 O, Nb shares a face with 1 Mg, edges with 2 Nb, and corners with 6 Mg and 4 Cr.", "No other structure of this formula was found to lie lower.", "Occupations of the d shells' natural orbitals, out of 1 for each spin, with U = 1 eV on Cr: Cr, majority 0.98 × 2, 0.97, 0.87, 0.22 and minority 0.16, 0.11, 0.05 × 2, 0.04.", "The electrons with a U may settle in several states, and this is the lowest that a search found in this cell.", "The band gap is indirect, from the zone-boundary point k = (1, 0, 0) to the zone-boundary point k = (0, 0, 0.5). The least direct gap lies at the zone-boundary point k = (1, 0, 0). Here k is in the reciprocal axes of the conventional cell."]}, "run_times": {"relaxation_and_ground_state": ["The learned potential PET-OMat, first guess at the structure, which DFT may not use (26 atoms): 9 s on 4 vCPUs (AMD EPYC).", "r²SCAN+U single point, 17 runs (spin-polarised): from 15 s (26 atoms, 36 k-points) to 74 s (52 atoms, 30 k-points, light settings) on 16 vCPUs (AMD EPYC), summing to 10 min.", "r²SCAN+U search for the lowest filling of the orbitals, 2 runs (26 atoms, 9 k-points, spin-polarised, light settings): 26 to 61 s each on 4 vCPUs (AMD EPYC).", "r²SCAN+U relaxation, 4 runs (26 atoms, spin-polarised): from 60 s (128 k-points, 2 steps) to 2.0 min (75 k-points, 9 steps) on 16 vCPUs (AMD EPYC), summing to 6.2 min.", "r²SCAN+U single point with band energies, 2 runs (26 atoms, 128 k-points, spin-polarised): 89 s (bands at 67 k-points) and 2.3 min (bands at 238 k-points) on 16 vCPUs (AMD EPYC).", "Together these used 5.5 vCPU-hours."]}}